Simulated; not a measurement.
{"what": "Modifying a surface, as before an etch: O replaced by S, on bare α-Al₂O₃(0001)", "coverage": "4 exchanges in the cell, which is 2.9 per nm², or 4/7 for each (1×1) cell of the unreconstructed face", "series": "The coverage changes, through 1, 4, 7, 10 and 14 in the cell.", "method": "Plane-wave PAW DFT in our DFT code, with a smooth cutoff centred on 570 eV, a Γ-centred 2×2 mesh, a dipole correction, and Gaussian smearing of 0.02 eV, extrapolated to zero. Slabs and gases were relaxed in r²SCAN+rVV10. RPBE, rev-vdW-DF2 and HSE06 are single points on the r²SCAN+rVV10 structures and lattice, and of those only rev-vdW-DF2 has dispersion. The cell keeps the untreated lattice, so a modified layer can be strained. Energies have no zero-point, thermal or spin–orbit terms, and none is a barrier. Each slab's energy had a search for lower electronic states, spin-polarised ones included (a lighter one in HSE06). Each gas is the lowest of a few shapes, in each functional's own lowest spin, which needn't be the measured ground state.", "starting_surface": "Al₅₆O₈₄, over 137.0 Å². The slab was cut from the bulk crystal, with 4 Al–O₃–Al layers, of which the lowest is held. Its back is bare and relaxed.", "search": "Basin hopping with short anneals, on the learned potentials PET-MAD-XS and PET-MAD-S (1.6), which have no spin, tried 5,436 structures, with the added atoms on the surface, in its bonds and beneath it. From the lowest, 200 more were tried on another learned potential. The lowest structures at a neighbouring coverage (after a further search) were also tried here, first on a learned potential. The structure shown was missed by this coverage's own search, and found by a further search from a neighbouring coverage's lowest. The surface's own atoms could move, but none was added or lost beyond the exchange, which fixes only the net composition. A structure didn't count if a molecule had come off, if two like added atoms had bonded, if one lay among the held atoms, or if it stood over 6 Å above the starting top. DFT calculated 18 of them and relaxed 9, with PET-MAD-S choosing the optimiser's steps. The lowest in this cell needn't be the real surface's form, nor one that it can reach.", "known_errors": "This surface's values haven't been checked against measurements. On elemental metals, r²SCAN+rVV10 overbound 14 measured adatoms by a mean 12% of their bonds (0.41 eV), and RPBE erred by 5%. Against nine measured enthalpies of reactions among main-group gases, the bare electronic energies were off by a mean 2% (0.16 eV) in r²SCAN+rVV10, 8% in RPBE, 5% in rev-vdW-DF2 and 2% in HSE06. Against four of tungsten's fluorides, which also lack spin–orbit coupling, r²SCAN+rVV10 overbound by a mean 7% (0.9 eV). Removal energies haven't been checked against measurements, and aren't etch rates. They can jump by several eV between coverages, with how well the hole heals. Of about 1,600 whose remaining atoms another calculation also reached, a fifth were over 10% lower with the rest in its lowest known form. RPBE's removal energies can be far below the others'. In one test each on Si, TiN and HfO₂, relaxing the slabs in RPBE at its own volume raised them by 1, 5 and 19% (up to 0.65 eV), which closed under a fifth of that difference. A second search, twice as hard and from another seed, ended over 0.05 eV a cell above or below the first in 3 of 78 plain overlayers, and in 33 of 76 rebuilt layers. Those 33 differed by a median 3% of the mean reaction energy (0.04 eV), and four by over 10%. On the same structures and one k-point, VASP differed from our DFT code by a mean 0.7% in both 173 reaction energies (0.01 eV) and 100 removal energies (0.03 eV). Lower structures can still have been missed. A rebuilt layer's shift of levels depends on the structure that its search ended in, which all the methods share. In 76 such layers a second search moved it by a mean 22% (0.24 eV) in r²SCAN+rVV10, and by up to 2 eV, with a change of sign. It moved 78 plain overlayers' shifts by a mean 4%, and seven of those by 0.05 to 0.5 eV.", "lowest_structure_in_r²SCAN+rVV10": "Back bonds broken in the cell, besides those of the atoms that were exchanged: 6. Added atoms that lie beneath a neighbour: 0. Atoms other than H, N, O, S and halogens that lie over 1.2 Å from the starting places that they best match: 3 Al (up to 6.1 Å; 2 lifted by over 1.5 Å, and at most 2.5). New bonds among the surface's own atoms: 6 Al–O.", "reaction_energies_eV (negative is downhill)": [{"reaction": "O(surface) + H₂S(g) → S(surface) + H₂O(g)", "mean_from_the_starting_surface": {"r²SCAN+rVV10": 0.72, "RPBE": 0.12, "rev-vdW-DF2": 0.57, "HSE06": 0.52}, "methods_on_its_sign": "they agree"}, {"reaction": "O(surface) + 1/2 S₂(g) → S(surface) + 1/2 O₂(g)", "mean_from_the_starting_surface": {"r²SCAN+rVV10": 2.39, "RPBE": 1.72, "rev-vdW-DF2": 2.22, "HSE06": 2.2}, "methods_on_its_sign": "they agree"}], "the_modified_layer": {"about": "All in r²SCAN+rVV10, as means over each group. For the surface's own atoms, two numbers are the values before and after the modification. Bonds are judged by distance. A back bond joins two of the starting surface's atoms, other than H and terminal groups, and counts as broken once it's 25% longer or another atom has gone into it. ICOHP (more negative for a stronger covalent bond, and not a bond energy) and the bond order ICOBI come from our DFT code's own, still provisional projection, and compare only between bonds of the same elements. Bader's charges are left out where their basins are in doubt. Löwdin's depend on the projection, and show only trends.", "added_atoms": [{"atoms": "3 S, bonded to 2 Al", "height_over_those_Å": 1.36, "Bader_charge_e": -1.55, "Löwdin_charge_e": -0.43, "S–Al": {"length_Å": 2.198, "ICOHP_eV": -6.7, "ICOBI": 0.96}}, {"atoms": "1 S, bonded to 3 Al", "height_over_those_Å": 1.02, "Bader_charge_e": -1.58, "Löwdin_charge_e": -0.37, "S–Al": {"length_Å": 2.344, "range_Å": [2.28, 2.39], "ICOHP_eV": -4.92, "ICOBI": 0.64}}], "lowest_and_highest_added_atom_over_the_starting_top_Å": [0.38, 2.79], "mean_distance_to_the_nearest_like_added_atom_Å": {"S": 4.04}, "the_surface's_atoms": [{"atoms": "6 Al, bonded to 1 S of the added atoms", "rise_Å": 0.41, "Bader_charge_e": [2.57, 2.53], "change_of_Löwdin_charge_e": -0.21, "back_bonds_an_atom": {"before": 4.0, "kept": 3.2, "broken": 0.3, "lost_in_the_exchange": 0.5, "new": {"O": 0.2}}, "kept_back_bonds": {"to": "O", "length_Å": [1.779, 1.822], "ICOHP_eV": [-6.0, -5.35], "ICOBI": [0.57, 0.5]}}, {"atoms": "1 lifted Al, bonded to 1 S of the added atoms", "rise_Å": 2.05, "Bader_charge_e": [2.6, 2.49], "change_of_Löwdin_charge_e": -0.07, "back_bonds_an_atom": {"before": 6.0, "kept": 1.0, "broken": 3.0, "lost_in_the_exchange": 2.0, "new": {"O": 2.0}}, "kept_back_bonds": {"to": "O", "length_Å": [1.798, 1.767], "ICOHP_eV": [-5.75, -5.8], "ICOBI": [0.46, 0.547]}}, {"atoms": "1 lifted Al, bonded to 2 S of the added atoms", "rise_Å": 2.51, "Bader_charge_e": [2.55, 2.41], "change_of_Löwdin_charge_e": -0.42, "back_bonds_an_atom": {"before": 3.0, "kept": 0.0, "lost_in_the_exchange": 3.0, "new": {"O": 1.0}}}], "broken_back_bonds_in_the_cell": 6}, "levels_eV": {"about": "The edges are the highest filled and lowest empty levels on the mesh, from the vacuum over the top face. The whole slab's are often states of its untreated back, so the upper half's take only levels with a third or more of their weight above about the starting slab's middle, and can jump by 1 eV or more as a level crosses that share. They are a thin slab's, which may be surface states, and aren't the bulk's ionisation energy or electron affinity.", "edges": {"r²SCAN+rVV10": {"before": {"whole_slab": [-6.65, -1.29], "upper_half": [-6.65, -1.29]}, "after": {"whole_slab": [-6.46, -3.61], "upper_half": [-6.46, -3.37]}}, "HSE06": {"before": {"whole_slab": [-7.37, -1.19], "upper_half": [-7.37, -1.19]}, "after": {"whole_slab": [-6.94, -3.51], "upper_half": [-6.94, -3.1]}}}, "rise_of_the_vacuum_level_over_the_held_atoms'_potential": {"r²SCAN+rVV10": 2.35, "RPBE": 2.29, "rev-vdW-DF2": 2.19, "HSE06": 2.38}}, "other_structures": {"others_that_r²SCAN+rVV10_relaxed_to_within_0.01_to_0.2_eV_a_cell": 3, "some_with_other_sites_or_bonds (which needn't be the next lowest)": [{"r²SCAN+rVV10_energy_above_this_one_eV_a_cell": 0.55, "added_atoms": "3 S bonded to 2 Al; 1 S bonded to 3 Al. Broken bonds of the surface's own: 0."}]}, "structure": {"about": "Relaxed in r²SCAN+rVV10, in Cartesian Å, and without its 63 deepest atoms.", "cell": [[12.576, 0.0, 0.0], [-6.288, 10.891, 0.0], [0.0, 0.0, 26.0]], "added": ["S 1.17 1.84 11.56", "S 4.93 1.07 11.50", "S 3.53 5.00 11.36", "S 6.14 8.01 9.15"], "others": ["Al 2.83 0.41 11.26", "O -3.88 9.68 11.00", "Al 1.97 5.04 9.80", "Al 4.68 4.42 9.57", "Al -4.33 9.08 9.48", "Al 0.85 2.23 9.44", "Al 5.34 0.99 9.36", "O 0.60 4.03 9.12", "O 1.56 6.39 8.74", "Al 8.95 4.13 8.71", "O 5.01 2.74 8.70", "O 8.65 5.79 8.68", "O 7.68 2.99 8.63", "O 6.01 5.02 8.62", "O 6.90 0.43 8.62", "O 10.52 3.46 8.62", "O -3.03 8.25 8.61", "O -0.52 1.41 8.60", "O -1.22 6.22 8.59", "O -0.22 8.91 8.58", "O 4.12 0.03 8.54", "O 3.18 4.56 8.51", "O 2.32 1.97 8.49", "O -4.79 10.45 8.49", "Al 0.17 7.27 8.20", "Al -0.78 4.61 7.99", "Al 7.08 6.25 7.88", "Al -1.84 9.32 7.84", "Al 7.87 1.53 7.68", "Al 3.48 3.00 7.65", "Al 0.08 0.06 7.62", "Al -2.72 6.75 7.58", "Al 2.70 0.48 7.44", "Al 6.24 3.64 7.40", "Al 0.74 9.88 7.37", "Al 10.91 2.13 7.35", "Al 2.02 5.33 7.21", "Al 5.35 8.26 7.02", "O 8.36 0.08 6.60", "O 1.15 8.20 6.59", "O 0.28 5.67 6.57", "O 9.21 2.44 6.56", "O 8.23 7.18 6.54", "O -0.53 3.27 6.54", "O 11.14 0.47 6.53", "O -2.31 5.11 6.52", "O -1.51 7.86 6.51", "O 7.48 4.73 6.50", "O 3.81 8.83 6.48", "O 5.80 6.64 6.45", "O 6.65 2.04 6.43", "O -3.19 9.81 6.43", "O 4.70 4.02 6.42", "O 3.84 1.66 6.41", "O -0.72 10.31 6.40", "O 6.52 9.47 6.40", "O 2.20 3.64 6.39", "O 1.09 0.96 6.37", "O 3.11 6.33 6.36", "Al -4.47 8.79 5.63", "Al 3.57 10.38 5.62", "Al 9.00 4.15 5.60", "Al 0.93 2.61 5.58", "Al 5.34 1.03 5.58", "Al 4.52 5.65 5.55", "Al -0.03 7.28 5.52", "Al 2.70 7.79 5.37", "Al -0.92 4.68 5.25", "Al 7.22 6.21 5.20", "Al -1.82 9.34 5.19", "Al 8.07 1.56 5.13", "Al 3.60 3.11 5.12", "Al 0.02 0.01 5.08"]}, "beyond_DFT": {"method": "The RPA is exact exchange and the random-phase approximation's correlation on PBEsol's orbitals, in our DFT code, as single points without spin on the r²SCAN+rVV10 structures, and rSE adds renormalised single excitations. The slabs have one shifted k-point, or 2×2 where that needed a large correction, and 10 Å or more of vacuum, and the response a cutoff of 200 eV, with our DFT code's own corrections for the mesh and that cutoff. A 2×2 mesh moved three such energies by at most 2%, and six with large corrections by 1 to 22% (about 0.02 eV at most). 400 eV moved three on Si(100) by about 1%. These values haven't been checked against measurements.", "k_mesh": "1×1", "reaction": "O(surface) + H₂S(g) → S(surface) + H₂O(g)", "mean_from_the_starting_surface_eV": {"RPA": 0.75, "RPA+rSE": 0.88}}, "run_times": ["r²SCAN+rVV10 relaxation of the starting surface in our DFT code, with other functionals' single points (140 atoms): 652 s on 16 vCPUs (AMD EPYC).", "r²SCAN+rVV10 relaxations of a gas in our DFT code, with other functionals' single points, 4 runs (2 to 3 atoms): 143 to 800 s each on 8 vCPUs (AMD EPYC).", "relaxations with the treatment undone, on the learned potential PET-MAD-S (1.6): 106 s on 16 vCPUs (Intel Xeon 6975P-C).", "HSE06 single points in our DFT code, from r²SCAN+rVV10's states (140 atoms): 32 s on one H200.", "basin hopping on the learned potentials PET-MAD-XS and PET-MAD-S (1.6), 4 runs (140 atoms): 1,515 to 3,191 s each on 16 vCPUs (AMD EPYC).", "random changes to structures, with no calculation: 10 s on 4 vCPUs (AMD EPYC).", "relaxations with a learned potential, and not DFT, 3 runs (140 atoms): 2 to 10 s each on one shared H100.", "r²SCAN+rVV10 relaxations of a coverage's candidates in our DFT code, with other functionals' single points, 2 runs (140 atoms): 811 to 2,803 s each on 16 vCPUs (Intel Xeon, Intel Xeon 6975P-C).", "HSE06 single points in our DFT code, from r²SCAN+rVV10's states (140 atoms): 36 s on one H100.", "the RPA on PBEsol's orbitals, in our DFT code, 3 runs (3 to 140 atoms): 13 to 63 s each on one H100.", "the RPA on PBEsol's orbitals, in our DFT code (140 atoms): 51 s on one H200."]}